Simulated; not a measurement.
{"formula": "V3Sb(PO4)4", "space_group": "Pm", "property": "refractive index and optical absorption", "method": {"name": "r²SCAN+U by independent particles, moved to HSE06's gap, without excitons, local fields, phonons or spin–orbit coupling", "program": "dft", "known_error": "We have no test on magnets, and in our tests on 54 other crystals with direct gaps over 1.2 eV, it missed the refractive index measured below the gap by 3% on average."}, "notes": ["The onsets share the error of HSE06's gap. In our tests on seven magnetic oxides of Ti or V, HSE06's gap was 0.9 to 2.2 eV wider than the measured one.", "Coordinates of k are in the reciprocal axes of the conventional cell.", "The remaining notes are on the crystal's structure and ground state.", "In our tests on oxides, the gap in r²SCAN with a U missed measured ones by 0.5 eV on average, and was about as often too wide as too narrow.", "r²SCAN+U can choose the wrong magnetic order, or give one to a crystal that really has none."], "caution": "Some of these results are doubtful; see the notes after them.", "values": {"refractive_index_at_long_wavelengths": 1.82, "electronic_permittivity": 3.29, "refractive_index_at_589_nm": 1.86, "refractive_index_at_589_nm_by_polarisation": {"perpendicular to the bc plane": 1.85, "along c": 1.86, "along b": 1.86}, "birefringence_at_long_wavelengths": 0.014, "birefringence_at_589_nm": 0.013, "abbe_number": 23, "onset_of_direct_absorption_at_1_per_μm_eV": 3.0, "onset_above_band_gap_eV": 0.19, "onset_of_direct_absorption_at_10_per_μm_eV": 5.17, "direct_absorption_at_589_nm_per_μm": 0, "efficiency_of_an_ideal_solar_cell_0.5_μm_thick_by_direct_absorption_percent": 4.1}, "structure": {"cell": {"a": 4.932, "b": 5.811, "c": 10.442, "beta": 85.66}, "sites": [["V", "1a", 0, 0, 0], ["V", "1a", 0.4346, 0, 0.5299], ["V", "1b", 0.508, 0.5, 0.9619], ["Sb", "1b", 0.9578, 0.5, 0.4566], ["P", "1a", 0.5883, 0, 0.8315], ["P", "1a", 0.8806, 0, 0.3366], ["P", "1b", 0.0489, 0.5, 0.1178], ["P", "1b", 0.4065, 0.5, 0.659], ["O", "1a", 0.1632, 0, 0.3834], ["O", "1a", 0.2815, 0, 0.8608], ["O", "1a", 0.6608, 0, 0.6883], ["O", "1a", 0.8667, 0, 0.1926], ["O", "1b", 0.0998, 0.5, 0.2573], ["O", "1b", 0.3388, 0.5, 0.8015], ["O", "1b", 0.7122, 0.5, 0.6268], ["O", "1b", 0.7494, 0.5, 0.0975], ["O", "2c", 0.2048, 0.2952, 0.0476], ["O", "2c", 0.278, 0.2871, 0.5953], ["O", "2c", 0.7067, 0.2027, 0.4056], ["O", "2c", 0.7266, 0.2032, 0.9033]], "relaxed_in": "r²SCAN+U (U = 1 eV on V)", "starting_structure": "a calculated one from the Materials Project"}, "ground_state": {"method": "r²SCAN+U", "program": "dft", "energy_above_hull_meV_per_atom": 86, "magnetic_order": "ferromagnetic", "kind_of_order_is_decided_in_this_method": false}, "notes_on_the_results": {"notes": ["Every transition is moved up by 1.61 eV, which makes the least direct gap 2.93 eV, as in HSE06. The band gap in HSE06 is 2.81 eV, and without phonons nothing is absorbed between the two.", "The transition across r²SCAN+U's least direct gap, at the zone-boundary point k = (0, 0, 0.5), is forbidden or nearly so: its Kane energy 2|p|²/m is under 0.01 eV. No transition at that point up to 3.0 eV higher has a mean Kane energy of 1 eV.", "Some polarisation reaches 1 per μm at 2.94 eV, and at 3.22 eV all of them do, a spread of 0.28 eV. The first polarisation lies along b and the last at 24° from c, 90° apart. In between, the strongest absorption falls back to 1.9 per μm, at 3.10 eV.", "Up to 10 eV, the mean ε₂, smoothed by 0.1 eV, has peaks of 0.46 at 3.7 eV, 2.1 at 6.7 eV and 3.6 at 8.6 eV.", "Sunlight (AM1.5G) offers 3.0 mA/cm² above the band gap of 2.81 eV, of which a film 500 nm thick on a mirror, with no reflection at its front, absorbs 1.8 by direct transitions. With only the radiative loss of a perfect absorber with that gap, a film's efficiency would be 4.1%. That is as uncertain as the absorption near the edge.", "The shift exceeds the gap that it corrects, so the strength of the absorption near the edge is uncertain. Where that absorption is strong, the index is uncertain too, even at long wavelengths. In a magnet one shift for all transitions is crude, and those within an ion's own shell, which colour many such crystals, are missing. If p, d or f levels of Sb form a band edge, spin–orbit coupling mixes them, which can brighten a weak or forbidden transition, though not one that parity forbids, and can shrink the spread between polarisations.", "The remaining notes are on the crystal's structure and ground state.", "The magnetic order is undecided, since the lowest states are too close to rank with confidence."]}, "run_times": {"this_property": ["HSE06 single point with band energies (24 atoms, 30 k-points, bands at 7 k-points, spin-polarised): 1.9 min on 16 vCPUs (AMD EPYC).", "r²SCAN+U single point with independent-particle optics (24 atoms, 128 k-points, 170 bands, k·p interpolation between the k-points, spin-polarised): 2.7 min on 16 vCPUs (Intel Xeon).", "r²SCAN+U single point with independent-particle optics (24 atoms, 128 k-points, 1 k-point for the optics, 46 empty bands, spin-polarised): 95 s on 16 vCPUs (AMD EPYC).", "Together these used 99 vCPU-minutes."]}}